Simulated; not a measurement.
{"property": "core-level binding energies and their shifts (XPS)", "surface": "amorphous HfO₂ with 6.7 OH per nm²", "species": "Ti(OMe)4 (tetramethoxotitanium), adsorbed whole. Its Ti is bonded to 2 O of the surface; 3 of its O are each bonded to 1 Hf of the surface. Within the slab 3 Hf–O bonds opened.", "structure_from": "r²SCAN+rVV10 in our DFT code relaxed it, after a search with a learned potential. It's the lowest structure found in which the adsorbate stays whole, and its reactions, which may lead lower, weren't searched for. In that functional it lies at -2.57 eV from the clean slab and the free adsorbate.", "series": ["Core levels after adsorption of compounds of Ti on amorphous HfO₂ with 6.7 OH per nm², changing the ligands", "Core levels after adsorption of Ti(OMe)4 on hydroxylated amorphous oxides, changing the oxide"], "slab": "The slab was cut from a glass that the learned potential PET-MAD-S 1.6 quenched from the melt, and that r²SCAN+rVV10 relaxed to zero stress. Its lower part is held, and carries three split water molecules. That potential placed the water, and annealed the slab, and r²SCAN+rVV10 then chose among several forms. Here its cell has 67 O, 28 Hf, 26 H, Ti and 4 C in all, on 1.19 nm², which makes 0.84 of the added species per nm². This is one patch of 1.2 nm² of one glass, whose sites differ from each other and from other patches'.", "definition": "A binding energy is the energy that takes one electron out of that atom's core shell, with the other electrons relaxed and the nuclei held, as in the main line of an X-ray photoelectron spectrum (XPS). It counts from the clean face's vacuum level, with the substrate's own lines held where they are on the clean face, as spectra are aligned in practice. A measured spectrum counts from the sample's Fermi level, and so lies several eV lower, so it's the distances between the lines here, the substrate's included, that compare with one. A shift is this line less the other, so that a positive one is a higher binding energy. Its initial-state part is the change in the depth of the shell's Kohn–Sham level without a hole, and its final-state part is the rest, which is negative where the hole is better screened. Satellites, multiplets and vibrations are left out.", "method": "Plane-wave PAW DFT in VASP 6.6.1, in r²SCAN, HSE06 and PBEsol, all on that one structure, with a cutoff of 450 eV, real-space projectors, Gaussian smearing of 0.05 eV, the Γ point, and the Coulomb kernel cut off across the vacuum. The PAW files are O, Hf_sv_GW, H, Ti_sv and C. Each energy is the difference of two self-consistent total energies, with and without the hole (ΔSCF). The hole is spherical and has no spin, and the rest of the core is frozen. The runs have no spin. The electron leaves the slab. Our own classical correction turns the thin slab, with a hole in every cell, into a thick solid with one hole. It treats the hole as a charge in a layered dielectric (after Komsa and Pasquarello, Phys. Rev. Lett. 110, 095505, 2013), whose permittivity is the slab's own answer to a field in r²SCAN. With a hole the bands' fillings are held, with few or no empty bands, so VASP's warnings of too few bands and of their order are expected. The energy is minimised until a step gains under 3 meV, or for at most 16 steps (twice, if those still gain over 30), in PBEsol from the ground state's orbitals, and then in each other functional from the last one's. That aims at the state which grows out of the ground state, though where the hole pulls an empty level down, electrons can drift into it. Charges are Bader's, from critic2, and count the hole's own. They're only a rough guide to a shift, since a hole makes its atom's basin swell, and the border between two atoms of one element moves easily. So a species' gain of Bader electrons overstates what the hole draws from the slab, most of all where its atom is bonded to the surface. A bond here is a distance within about 0.4 Å of the sum of two covalent radii.", "scale": "The calculation gives only differences, so each functional is made to match one measured line of each element, which no shift depends on: Ti 2p3/2 at 453.8 eV from the Fermi level in titanium (as given by the X-Ray Data Booklet), with HSE06 made to match r²SCAN on TiCl4 gas instead; O 1s at 539.9 eV in H2O gas (as given by Ozaki et al., 2016); C 1s at 290.84 eV in CH4 gas (as given by Wang and Chong, 2025); Hf 4f7/2 at 14.2 eV from the Fermi level in hafnium (as given by the X-Ray Data Booklet), with HSE06 made to match r²SCAN on HfCl4 gas instead. ", "known_errors": "Our lab check was on OH, water and small molecules on oxides, half of them on TiO₂. r²SCAN missed 14 measured shifts between two lines of one element in one sample by 0.30 eV on average, or 11% of their mean size (HSE06 by 0.31 eV and PBEsol by 0.29 eV), and by 1.1 at most, and had the right sign in 14 of the 14 of 0.2 eV or more. It missed 4 distances between lines of unlike elements by 0.34 eV on average, or 0.16% (HSE06 by 0.26 eV and PBEsol by 0.53 eV), and by 0.5 at most. That met our own marks. It had no case like this one, with such a species on this sort of substrate, so these values' errors may be larger. A transition metal's own line in a compound is less sure: r²SCAN missed 6 measured shifts of Ti, Cr, Fe and Co between gases by 0.45 eV on average, or 18% (HSE06 by 0.30 eV). The scale of Ti and Hf is set in a metallic crystal, and carries over to other materials less well. On such scales r²SCAN's binding energies of gases were off from measurements by -0.1 to +0.1 eV for Sn, -1.2 to -0.3 eV for Ti, -1.1 to -0.3 eV for Cr, +0.3 to +0.4 eV for Fe and +0.2 to +0.9 eV for Co (at most 0.3%), and no other element was tested. A distance between such a line and another element's has that error too, and shifts between like compounds should be surer. On the molecules by which we chose the PAW files, r²SCAN's shifts differed on average from those of all-electron PySCF, whose whole core relaxes, by 0.09 eV for Ti (3%; 3 molecules; 0.10 eV in the final-state part alone), 0.03 eV for O (2%; 8 molecules; 0.05 eV in the final-state part alone), 0.05 eV for C (1%; 10 molecules; 0.03 eV in the final-state part alone) and 0.04 eV for Hf (2%; 3 molecules; 0.25 eV in the final-state part alone). In tests on a few insulators and semiconductors, a line moved by 0.03 eV on average and 0.16 at most with the holes twice as far apart, at the same coverage (21 holes, in PBEsol); by 0.03 eV on average and 0.10 at most with a thicker slab (9 holes, in PBEsol); by 0.01 eV on average and 0.08 at most with a finer k-mesh (15 holes, in PBEsol); by 0.03 eV on average and 0.13 at most with a cutoff of 600 eV and exact projectors (9 holes, in r²SCAN). Between our thin slabs of one compound, the distance of the substrate's own lines from each other varies by up to about 0.4 eV (0.7 in SrTiO₃). No shift of a surface species from a free molecule was checked against measurements, and such a one also has the error of the face's vacuum level. The lines are for this coverage, and include the field of the species in the other cells. In three PBEsol tests outside metals, a quarter of the coverage moved a line by 0.14 to 0.37 eV, or 14 to 27% of the species' change to the vacuum level. A line also depends on its structure: bonds 0.02 Å shorter moved one molecule's Hf 4f by 0.22 eV.", "not_calculated": "The lines of 2 further sorts of atom in or beside the species.", "substrate": {"about": "Its own lines are of a hole on one atom near the clean slab's middle, which is only 6 Å under its outermost atoms, moved by their initial-state shifts to the mean of that element's atoms there.", "binding_energy_eV": {"Hf 4f7/2": {"r²SCAN": 20.53, "HSE06": 20.5, "PBEsol": 20.19}, "O 1s": {"r²SCAN": 534.35, "HSE06": 534.35, "PBEsol": 534.51}}, "standard_deviation_of_those_atoms'_levels_in_r²SCAN_eV": {"Hf": 0.2, "O": 0.3}, "electronic_permittivity_in_the_slab's_middle_in_r²SCAN": 4.4, "change_of_the_vacuum_level_from_the_clean_face's_in_r²SCAN_eV": -0.31}, "lines": [{"line": "Ti 2p3/2", "atom": "Ti1", "which_is": "Ti in Ti(OMe)4, bonded to 4 O, and to 2 O of the surface", "atoms_like_it_with_itself": 1, "bond_lengths_ang": {"O": [1.8, 1.96, 1.97, 1.98], "surface O": [2.02, 2.04]}, "height_over_the_clean_face's_outermost_heavy_atom_ang": -0.8, "doubt": "Its energy was slow to settle, probably as electrons drifted into a level that the hole pulls down. So every functional's value may include some or all of that transfer, and a measured line may be split, or lie higher. ", "binding_energy_eV": {"r²SCAN": 462.32, "HSE06": 462.64, "PBEsol": 461.9}, "shifts": [{"from": "free Ti(OMe)4's Ti bonded to 4 O", "eV": {"r²SCAN": -0.33, "HSE06": -0.18, "PBEsol": -0.41}, "initial-state_part_in_r²SCAN_eV": 1.21, "final-state_part_in_r²SCAN_eV": -1.54}], "in_r²SCAN": {"bader_charge_without_and_with_the_hole_e": [2.31, 2.07], "species'_gain_of_bader_electrons_with_the_hole": 0.47, "correction_for_the_hole's_images_already_included_eV": 2.74}}, {"line": "O 1s", "atom": "O2", "which_is": "O in Ti(OMe)4, bonded to C and Ti, and to Hf of the surface", "atoms_like_it_with_itself": 3, "bond_lengths_ang": {"C": [1.42], "Ti": [1.96], "surface Hf": [2.2]}, "height_over_the_clean_face's_outermost_heavy_atom_ang": -1.4, "binding_energy_eV": {"r²SCAN": 536.02, "HSE06": 536.06, "PBEsol": 536.1}, "shifts": [{"from": "the substrate's own line", "eV": {"r²SCAN": 1.67, "HSE06": 1.71, "PBEsol": 1.59}, "initial-state_part_in_r²SCAN_eV": 1.1, "final-state_part_in_r²SCAN_eV": 0.57}, {"from": "free Ti(OMe)4's O bonded to C and Ti", "eV": {"r²SCAN": -0.88, "HSE06": -0.86, "PBEsol": -0.9}, "initial-state_part_in_r²SCAN_eV": 0.31, "final-state_part_in_r²SCAN_eV": -1.19}], "in_r²SCAN": {"bader_charge_without_and_with_the_hole_e": [-1.19, -0.72], "species'_gain_of_bader_electrons_with_the_hole": 0.22, "range_of_the_like_atoms'_initial-state_shifts_from_this_one_eV": [-0.12, 0.17], "correction_for_the_hole's_images_already_included_eV": 2.7}}, {"line": "C 1s", "atom": "C3", "which_is": "C in Ti(OMe)4, bonded to 3 H and O", "atoms_like_it_with_itself": 4, "bond_lengths_ang": {"H": [1.09, 1.1, 1.1], "O": [1.41]}, "height_over_the_clean_face's_outermost_heavy_atom_ang": -1.2, "binding_energy_eV": {"r²SCAN": 290.62, "HSE06": 290.66, "PBEsol": 290.5}, "shifts": [{"from": "free Ti(OMe)4's C bonded to 3 H and O", "eV": {"r²SCAN": -1.33, "HSE06": -1.33, "PBEsol": -1.4}, "initial-state_part_in_r²SCAN_eV": 0.08, "final-state_part_in_r²SCAN_eV": -1.41}], "in_r²SCAN": {"bader_charge_without_and_with_the_hole_e": [0.46, -0.57], "species'_gain_of_bader_electrons_with_the_hole": 0.17, "range_of_the_like_atoms'_initial-state_shifts_from_this_one_eV": [-0.13, 0.45], "correction_for_the_hole's_images_already_included_eV": 2.68}}, {"line": "O 1s", "atom": "O4", "which_is": "O in Ti(OMe)4, bonded to C and Ti", "atoms_like_it_with_itself": 1, "bond_lengths_ang": {"C": [1.4], "Ti": [1.8]}, "height_over_the_clean_face's_outermost_heavy_atom_ang": 0.9, "binding_energy_eV": {"r²SCAN": 536.38, "HSE06": 536.39, "PBEsol": 536.47}, "shifts": [{"from": "the substrate's own line", "eV": {"r²SCAN": 2.03, "HSE06": 2.04, "PBEsol": 1.96}, "initial-state_part_in_r²SCAN_eV": 1.49, "final-state_part_in_r²SCAN_eV": 0.54}, {"from": "free Ti(OMe)4's O bonded to C and Ti", "eV": {"r²SCAN": -0.51, "HSE06": -0.52, "PBEsol": -0.52}, "initial-state_part_in_r²SCAN_eV": 0.7, "final-state_part_in_r²SCAN_eV": -1.21}], "in_r²SCAN": {"bader_charge_without_and_with_the_hole_e": [-1.12, -0.68], "species'_gain_of_bader_electrons_with_the_hole": 0.26, "correction_for_the_hole's_images_already_included_eV": 2.91}}, {"line": "Hf 4f7/2", "atom": "Hf5", "which_is": "surface Hf bonded to 6 O, and to O of the species", "atoms_like_it_with_itself": 2, "bond_lengths_ang": {"O": [2.05, 2.07, 2.14, 2.14, 2.16, 2.19], "species O": [2.2]}, "height_over_the_clean_face's_outermost_heavy_atom_ang": -3.3, "binding_energy_eV": {"r²SCAN": 20.51, "HSE06": 20.49, "PBEsol": 20.15}, "shifts": [{"from": "the substrate's own line", "eV": {"r²SCAN": -0.02, "HSE06": -0.01, "PBEsol": -0.04}, "initial-state_part_in_r²SCAN_eV": -0.04, "final-state_part_in_r²SCAN_eV": 0.02}], "in_r²SCAN": {"bader_charge_without_and_with_the_hole_e": [2.63, 2.77], "correction_for_the_hole's_images_already_included_eV": 2.5}}, {"line": "O 1s", "atom": "O6", "which_is": "surface O bonded to 3 Hf, and to Ti of the species", "atoms_like_it_with_itself": 1, "bond_lengths_ang": {"Hf": [2.13, 2.16, 2.16], "species Ti": [2.04]}, "height_over_the_clean_face's_outermost_heavy_atom_ang": -2.7, "binding_energy_eV": {"r²SCAN": 535.23, "HSE06": 535.29, "PBEsol": 535.32}, "shifts": [{"from": "the substrate's own line", "eV": {"r²SCAN": 0.88, "HSE06": 0.94, "PBEsol": 0.81}, "initial-state_part_in_r²SCAN_eV": 0.8, "final-state_part_in_r²SCAN_eV": 0.08}], "in_r²SCAN": {"bader_charge_without_and_with_the_hole_e": [-1.32, -0.81], "correction_for_the_hole's_images_already_included_eV": 2.56}}, {"line": "Hf 4f7/2", "atom": "Hf7", "which_is": "surface Hf bonded to 5 O, and to O of the species", "atoms_like_it_with_itself": 1, "bond_lengths_ang": {"O": [1.99, 2.04, 2.08, 2.12, 2.13], "species O": [2.23]}, "height_over_the_clean_face's_outermost_heavy_atom_ang": -2.9, "binding_energy_eV": {"r²SCAN": 20.82, "HSE06": 20.84, "PBEsol": 20.45}, "shifts": [{"from": "the substrate's own line", "eV": {"r²SCAN": 0.29, "HSE06": 0.34, "PBEsol": 0.26}, "initial-state_part_in_r²SCAN_eV": 0.19, "final-state_part_in_r²SCAN_eV": 0.1}], "in_r²SCAN": {"bader_charge_without_and_with_the_hole_e": [2.62, 2.76], "correction_for_the_hole's_images_already_included_eV": 2.52}}, {"line": "O 1s", "atom": "O8", "which_is": "surface O bonded to H and Hf, and to Ti of the species", "atoms_like_it_with_itself": 1, "bond_lengths_ang": {"H": [0.97], "Hf": [2.18], "species Ti": [2.02]}, "height_over_the_clean_face's_outermost_heavy_atom_ang": -0.3, "binding_energy_eV": {"r²SCAN": 536.29, "HSE06": 536.33, "PBEsol": 536.24}, "shifts": [{"from": "the substrate's own line", "eV": {"r²SCAN": 1.94, "HSE06": 1.98, "PBEsol": 1.73}, "initial-state_part_in_r²SCAN_eV": 0.98, "final-state_part_in_r²SCAN_eV": 0.96}], "in_r²SCAN": {"bader_charge_without_and_with_the_hole_e": [-1.28, -0.8], "correction_for_the_hole's_images_already_included_eV": 2.78}}], "agreement_of_the_functionals": {"shifts_whose_sign_they_agree_on": 9, "shifts_whose_sign_they_disagree_on": 0, "other_shifts_within_0.1_eV_of_zero_in_one_or_more": 1, "their_mean_span": "0.10 eV, or 10% of the shifts' mean size"}, "clean_face's_top_atoms'_binding_energies_in_r²SCAN_eV": ["O bonded to H and 2 Hf, 2.6 Å deep: 535.39", "O bonded to H and 2 Hf, 1.3 Å deep: 536.52", "Hf bonded to 6 O, 3.3 Å deep: 20.79", "O bonded to H and Hf, 1.5 Å deep: 535.20", "Hf bonded to 7 O, 3.3 Å deep: 20.74", "O bonded to 3 Hf, 3.4 Å deep: 534.43", "O bonded to 4 Hf, 3.5 Å deep: 533.94", "O bonded to 4 Hf, 3.2 Å deep: 534.44"], "structure": {"about": "In Å, with z along the outward normal. The atoms with lines are numbered, and the rest of the species and the slab's nearest atoms follow.", "cell_ang": [[11.045, 0.0, 0.0], [-0.301, 10.819, 0.0], [0.0, 0.0, 25.0]], "atoms": ["Ti1 0.00 0.00 0.00", "O2 0.26 -1.85 -0.58", "C3 -2.61 -1.31 -0.47", "O4 -0.71 0.00 1.65", "Hf5 1.27 -1.62 -2.52", "O6 0.45 0.31 -1.96", "Hf7 1.16 2.31 -2.17", "O8 1.96 -0.17 0.48", "C 0.47 -2.92 0.32", "H -0.30 -2.91 1.09", "H 0.42 -3.86 -0.23", "H 1.45 -2.83 0.80", "C 0.49 2.86 0.91", "O 0.31 1.94 -0.15", "H 1.57 3.02 1.08", "H 0.04 2.48 1.83", "H 0.03 3.81 0.64", "O -1.77 -0.24 -0.84", "H -2.77 -1.31 0.62", "H -2.16 -2.27 -0.75", "H -3.57 -1.20 -0.99", "C -1.81 0.42 2.40", "H -2.25 -0.43 2.93", "H -2.57 0.88 1.76", "H -1.50 1.16 3.15", "H 2.25 0.56 1.04", "H 5.88 -1.75 0.05", "O 0.28 4.06 -1.84", "O 2.31 3.40 -3.46", "O 0.91 -3.62 -2.72", "O 2.94 -0.43 -2.81", "O 2.93 1.80 -1.18", "O -0.28 2.17 -3.71", "O 2.83 -2.23 -1.21", "O 1.35 -0.96 -4.56", "Hf -1.45 0.37 -3.01", "Hf 3.71 -0.29 -0.81", "O -0.75 -1.62 -3.39", "O -3.42 0.03 -3.05", "H 2.12 5.36 -0.29", "H 3.71 2.35 -1.35", "O -2.26 2.14 -2.10", "O 4.55 0.77 0.74", "O 4.95 -1.95 -0.08", "O -5.20 -2.87 -2.55", "O 5.32 0.47 -1.87", "O -2.91 -3.00 -3.47", "O 2.61 5.60 -1.08", "O -1.82 -5.01 -2.31"]}, "run_times": ["the ground state of a slab in VASP, in PBEsol and then r²SCAN and then HSE06, with its answer to a field (126 atoms): 2,327 s on 16 vCPUs (AMD EPYC).", "a core hole of a slab in VASP, in PBEsol and then r²SCAN and then HSE06, 8 runs (126 atoms): 1,294 to 1,721 s each on 16 vCPUs (AMD EPYC, Intel Xeon)."]}